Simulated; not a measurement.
{"material": "A free film of polar orthorhombic (Pca2₁) HfO2 with (110) faces, 8 layers of cations thick, at its crystal's own lattice, with 1 × (HCl taken up) on each face of the cell", "series": ["A free film of polar orthorhombic (Pca2₁) HfO2 with (110) faces, 8 layers of cations thick, at its crystal's own lattice, with both faces ended alike. What changes is the ending.", "A free film of HfO2 with faces that come from the fluorite cube's {110}, 8 layers of cations thick, at its crystal's own lattice, with 1 × (HCl taken up) on each face of the cell. What changes is the phase and its face.", "A free film of a compound in the phase polar orthorhombic (Pca2₁) with (110) faces, 8 layers of cations thick, at its crystal's own lattice, with 1 × (HCl taken up) on each face of the cell. What changes is the compound.", "A free film of polar orthorhombic (Pca2₁) HfO2 with (110) faces, 8 layers of cations thick, at its crystal's own lattice, with n × (HCl taken up) on each face of the cell. What changes is the number n."], "method": "Plane-wave PAW DFT in VASP 6.6.1, with static nuclei and a 600 eV cutoff, on a neutral periodic film of Hf16O32Cl2H2 with 14 Å of vacuum and a dipole correction. It was cut from the crystal's r²SCAN+rVV10 structure (indexed on a cell of 5.225, 5.015 and 5.038 Å at 90.0°, 90.0° and 90.0°), with a face of 5.038 × 7.242 Å at 90.0°. Energies are on a 2×1 k-mesh that is shifted off Γ. Levels are on a 2×2 one with Γ, which can miss a band's edge, and so are HSE06's energies, as differences from r²SCAN+rVV10's. One-shot HSE06 is HSE06's energy and levels on r²SCAN+rVV10's orbitals, without self-consistency. There is no vibrational energy, substrate or electrode. The learned potential PET-MAD, with an electrostatic term of ours, relaxed 580 arrangements of a face on 2 cuts of the crystal, with the inside held, and then 49 whole films. With its steps, r²SCAN+rVV10 relaxed 1 structure. No larger cell was searched, and no other phase unless the film fell into it. Every atom was free, with no symmetry. The other functionals' values are single points on that structure and on its crystal's. By our own marks, a film keeps its phase if at most a twentieth of its middle layers' bonds break, as few are new, and as vectors they lie within 0.35 Å of the crystal's on average. A bond that moves by over 1.2 Å counts as broken.", "known_errors": ["We have no measured energy for this sort of ending.", "The crystals' ionisation energies in HSE06, one-shot or self-consistent, against 9 from photoemission on oxides and GaN: 7% off on average (our mark is 10%), and 3 are too large in size; the changes between them are 71% off (mark 50%), and 24 of 27 go the right way. This missed our marks.", "A search with twice the effort, from another seed, found a lower form, by over 0.02 J/m², in 3 of 34 films with an ending or moved ions that keep their phase. The largest gain was 0.09 J/m², or 8% of their mean surface energy.", "The records give the forms so found, but a film with no such start may have missed as much.", "With hydrogen on the faces, the levels depend on which of several nearly tied arrangements is lowest. In 33 of our first 94 watered films with several forms, those within 0.1 eV of each other differed by over 0.5 eV in the vacuum's step, and by up to 1.9 eV, or 30% of an ionisation energy.", "In PBEsol, Quantum ESPRESSO's energies for each area differ from VASP's by 1.1% on average, in 82 of our bare films.", "On average over the 348 of our bare HfO2 films that had both, one-shot HSE06 differs from self-consistent HSE06 by 0.3% in the energy for each area, +0.05 eV (+0.6%) in the ionisation energy and +0.13 eV (+2.5%) in the gap.", "Another code, our DFT code, with its own PAW files, puts the polar, antipolar and tetragonal crystals' r²SCAN+rVV10 energies over the monoclinic's within 2.1 meV per cation of VASP's, and within 3.5%."], "thickness_at_the_crystal's_density_nm": 1.45, "r²SCAN+rVV10_phase": "Of the 78 bonds that its middle has as cut, it has broken 0, and it has made 0 new. As vectors they lie 0.06 Å from the crystal's. The coordination there is 6.8. So it keeps its phase.", "energies": {"about": "The film's energy over that of its crystal and the gases, for the area of its two faces, so it's their mean. The cell takes up 2 HCl, as free molecules at 0 K.", "surface_energy_J_per_m2": {"r²SCAN+rVV10": 0.799, "r²SCAN": 0.616, "PBEsol": 0.564, "LDA": 0.644, "one-shot HSE06": 0.513, "spread_as_percent_of_the_main_value": 36}, "the_compound's_usual_phase": "monoclinic (P2₁/c)", "the_film's_energy_over_that_phase's_crystal_and_the_gases_meV_per_cation": {"r²SCAN+rVV10": 272.3, "r²SCAN": 237.0, "PBEsol": 220.6, "LDA": 232.0, "one-shot HSE06": 217.8}, "its_own_crystal's_part_of_that_meV_per_cation": {"r²SCAN+rVV10": 44.8, "r²SCAN": 61.7, "PBEsol": 60.0, "LDA": 48.6, "one-shot HSE06": 71.9}, "coverage": "2.74 × (HCl taken up) per nm²", "energy_of_the_change_from_the_bare_film_eV": {"for": "each (HCl taken up)", "r²SCAN+rVV10": -2.902, "r²SCAN": -2.748, "PBEsol": -2.546, "LDA": -2.798, "one-shot HSE06": -2.64, "methods_agree_on_the_sign": "yes"}}, "r²SCAN+rVV10_stress": {"about": "The film's stress beyond its crystal's, as the mean of its two faces. It's positive where a face would shrink, and x is along the cell's first axis.", "surface_stress_N_per_m": {"xx": -1.71, "yy": 0.67, "xy": -0.01}}, "r²SCAN+rVV10_polarisation": {"cations'_mean_shift_against_the_anions_along_x_y_and_the_normal_A": {"in_the_crystal": [-0.287, 0.0, 0.0], "in_the_film's_middle": [-0.275, 0.0, 0.0]}, "about_that_shift": "The film's is the crystal's, plus the mean change in each middle cation's offset from the centre of the 8 anions that are its nearest in the unstrained crystal.", "that_shift_in_the_middle_along_the_crystal's_as_percent_of_it": 96}, "levels_eV": {"the_top's_vacuum_over_the_bottom's": {"r²SCAN+rVV10": 0.0, "r²SCAN": 0.0, "PBEsol": 0.0, "LDA": 0.0}, "about_the_edges": "Against the vacuum beside each face. The film's own edges are its last filled and first empty levels, wherever in the film they lie. The crystal's edges are those of the bulk, placed by the mean potential at the middle layers' cations, so they leave out surface states and confinement.", "the_film's_own_edges": {"r²SCAN+rVV10": {"top": {"ionisation_energy": 7.88, "electron_affinity": 3.11}, "bottom": {"ionisation_energy": 7.88, "electron_affinity": 3.11}, "gap": 4.77}, "one-shot HSE06": {"top": {"ionisation_energy": 8.63, "electron_affinity": 2.64}, "bottom": {"ionisation_energy": 8.64, "electron_affinity": 2.64}, "gap": 6.0}}, "the_crystal's_edges": {"r²SCAN+rVV10": {"top": {"ionisation_energy": 8.1, "electron_affinity": 3.09}, "bottom": {"ionisation_energy": 8.1, "electron_affinity": 3.09}, "gap": 5.01}, "one-shot HSE06": {"top": {"ionisation_energy": 8.85, "electron_affinity": 2.58}, "bottom": {"ionisation_energy": 8.86, "electron_affinity": 2.58}, "gap": 6.27}}, "change_in_the_crystal's_ionisation_energy_from_the_bare_film_as_the_faces'_mean": {"r²SCAN+rVV10": 1.86, "one-shot HSE06": 1.86, "methods_agree_on_the_sign": "yes"}}, "r²SCAN+rVV10_structure": {"about": "Coordinations are Hoppe's effective ones, with their weighted bond lengths. An anion's charge is Bader's, with its hydrogens'. A face's anions are those down to 1.2 Å under its outer layer of cations.", "space_group_within_0.05_A": "P2_1", "its_cut_leaves_two_like_faces": true, "the_crystal": {"coordination": 6.8, "bond_A": 2.131, "bader_charge_e": 2.66, "anions": ["4 O on 3 cations at 2.10 Å, -1.32 e", "4 O on 4 cations at 2.17 Å, -1.34 e"]}, "layers_of_cations_from_the_top": {"coordination": [5.9, 6.6, 6.8, 6.8, 6.8, 6.8, 6.6, 5.9], "bond_A": [2.126, 2.125, 2.126, 2.13, 2.13, 2.126, 2.125, 2.126], "bader_charge_e": [2.61, 2.66, 2.66, 2.66, 2.66, 2.66, 2.66, 2.61]}, "spacings_between_them_A": [1.445, 2.117, 1.539, 2.071, 1.539, 2.117, 1.445], "their_changes_from_the_crystal's_percent": [-8.0, 3.4, -2.0, 1.1, -2.0, 3.4, -8.0], "each_face's_anions_and_any_foreign_ones_inside": {"top": ["1 Cl on 1 cation at 2.41 Å, -0.69 e", "4 O on 3 cations at 2.09 Å, -1.30 e", "1 OH on 2 cations at 2.18 Å, -0.70 e"], "bottom": ["1 Cl on 1 cation at 2.41 Å, -0.69 e", "4 O on 3 cations at 2.09 Å, -1.30 e", "1 OH on 2 cations at 2.18 Å, -0.69 e"]}, "cell_A": [[5.038, 0.0, 0.0], [0.0, 7.242, 0.0], [0.0, 0.0, 31.0]], "fractional_positions": {"Cl": "0.8274 0.8441 0.7749; 0.3276 0.4040 0.2251", "H": "0.1105 0.0625 0.7358; 0.6107 0.1854 0.2643", "O": "0.0982 0.1460 0.7115; 0.5015 0.5122 0.7094; 0.9827 0.5092 0.7018; 0.5904 0.0138 0.6885; 0.0958 0.8076 0.6698; 0.4936 0.3030 0.6404; 0.5873 0.6971 0.6402; 0.9927 0.2751 0.6401; 0.4968 0.0055 0.5943; 0.1000 0.6071 0.5938; 0.9977 0.9850 0.5901; 0.6073 0.4886 0.5653; 0.1092 0.2809 0.5513; 0.4952 0.7820 0.5263; 0.6091 0.1574 0.5236; 0.9952 0.7653 0.5224; 0.4953 0.4825 0.4776; 0.1092 0.0903 0.4764; 0.9953 0.4657 0.4737; 0.6095 0.9668 0.4487; 0.1071 0.7592 0.4346; 0.4979 0.2628 0.4099; 0.5999 0.6408 0.4062; 0.9970 0.2422 0.4057; 0.4931 0.9728 0.3599; 0.0873 0.5504 0.3599; 0.9939 0.9448 0.3596; 0.5961 0.4402 0.3301; 0.0902 0.2340 0.3114; 0.4829 0.7386 0.2982; 0.0017 0.7356 0.2907; 0.5983 0.1019 0.2886", "Hf": "0.7461 0.7418 0.7020; 0.7401 0.2864 0.6939; 0.2476 0.5345 0.6537; 0.2529 0.0453 0.6490; 0.7472 0.2384 0.5846; 0.7456 0.7565 0.5815; 0.2456 0.0119 0.5353; 0.2445 0.5308 0.5315; 0.7446 0.7169 0.4685; 0.7456 0.2358 0.4647; 0.2459 0.4913 0.4185; 0.2473 0.0093 0.4154; 0.7533 0.2026 0.3510; 0.7477 0.7133 0.3463; 0.2404 0.9614 0.3061; 0.2462 0.5059 0.2980"}}, "run_times": ["a crystal's r²SCAN+rVV10 relaxation in VASP, with steps from PET-MAD (12 atoms): 430 s on 8 vCPUs (AMD EPYC).", "a search of the faces with the learned potential PET-MAD, 7 runs (48 to 52 atoms): 126 to 318 s each on 16 vCPUs (AMD EPYC, Intel Xeon).", "a film's r²SCAN+rVV10 relaxation in VASP, with steps from PET-MAD, 2 runs (48 to 52 atoms): 385 to 416 s each on 16 vCPUs (AMD EPYC, Intel Xeon).", "relaxations with the learned potential PET-MAD, 6 runs (48 to 52 atoms): 26 to 71 s each on 8 vCPUs (AMD EPYC, Intel Xeon).", "a film's single points in VASP, in r²SCAN+rVV10, r²SCAN, PBEsol and the LDA, with Bader's charges by critic2, 2 runs (48 to 52 atoms): 575 to 598 s each on 16 vCPUs (AMD EPYC, Intel Xeon).", "a film's one-shot HSE06 single point in VASP, after one in r²SCAN+rVV10, 2 runs (48 to 52 atoms): 619 to 982 s each on 16 vCPUs (AMD EPYC).", "a crystal's single points in VASP, in r²SCAN+rVV10, r²SCAN, PBEsol and the LDA, with Bader's charges by critic2, 2 runs (12 atoms): 138 to 257 s each on 8 vCPUs (AMD EPYC, Intel Xeon).", "a crystal's one-shot HSE06 single point in VASP, after one in r²SCAN+rVV10, 3 runs (12 atoms): 124 to 135 s each on 8 vCPUs (AMD EPYC, Intel Xeon).", "a crystal's r²SCAN+rVV10 relaxation in VASP, with steps from PET-MAD (12 atoms): 473 s on 16 vCPUs (AMD EPYC).", "a crystal's single points in VASP, in r²SCAN+rVV10, r²SCAN, PBEsol and the LDA, with Bader's charges by critic2 (12 atoms): 176 s on 16 vCPUs (AMD EPYC).", "a film's HSE06 single point in VASP, after one in r²SCAN+rVV10 (48 atoms): 3,309 s on 32 vCPUs (Intel Xeon).", "a crystal's HSE06 single point in VASP, after one in r²SCAN+rVV10 (12 atoms): 1,012 s on 32 vCPUs (AMD EPYC).", "a molecule's r²SCAN+rVV10 relaxation in VASP, and its single points in the other functionals (2 atoms): 239 s on 16 vCPUs (AMD EPYC)."]}